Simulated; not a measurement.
{"formula": "CsLiSi2O5", "space_group": "P2_1", "property": "refractive index and optical absorption", "method": {"name": "r²SCAN by independent particles, moved to HSE06's gap, without excitons, local fields, phonons or spin–orbit coupling", "program": "dft", "known_error": "In our tests on 54 crystals with direct gaps over 1.2 eV, it missed the refractive index measured below the gap by 3% on average, while Abbe numbers were about a quarter too high, and absorption near the edge was often only half the measured."}, "notes": ["The onsets share the error of HSE06's gap. In our tests on 19 crystals other than halides to which it gave over 6 eV, HSE06 missed the measured gap, mostly an edge of absorption, by 0.65 eV on average, and was usually too narrow.", "The remaining notes are on the crystal's structure and ground state.", "The gap in r²SCAN is typically 20 to 30% too narrow, by our tests."], "structure": {"cell": {"a": 6.244, "b": 4.938, "c": 8.377, "beta": 95.42}, "sites": [["Cs", "2a", 0.0385, 0, 0.178], ["Li", "2a", 0.1282, 0.0071, 0.5858], ["Si", "2a", 0.3726, 0.4799, 0.4353], ["Si", "2a", 0.4482, 0.0418, 0.8883], ["O", "2a", 0.1535, 0.3624, 0.4855], ["O", "2a", 0.2123, 0.994, 0.8095], ["O", "2a", 0.369, 0.493, 0.2389], ["O", "2a", 0.4154, 0.7958, 0.4985], ["O", "2a", 0.4821, 0.3537, 0.9541]], "relaxed_in": "r²SCAN", "starting_structure": "a guess, made by putting other elements into another crystal's structure, and relaxing or resizing it with learned potentials"}, "values": {"refractive_index_at_long_wavelengths": 1.6, "electronic_permittivity": 2.55, "refractive_index_at_589_nm": 1.61, "birefringence_at_long_wavelengths": 0.009, "birefringence_at_589_nm": 0.009, "abbe_number": 74, "onset_of_direct_absorption_at_1_per_μm_eV": 7.06, "onset_above_band_gap_eV": 0.4, "onset_of_direct_absorption_at_10_per_μm_eV": 8.44, "direct_absorption_at_589_nm_per_μm": 0, "efficiency_of_an_ideal_solar_cell_0.5_μm_thick_by_direct_absorption_percent": 0.0}, "ground_state": {"method": "r²SCAN", "program": "dft", "energy_above_hull_meV_per_atom": 0, "magnetic_order": "none"}, "notes_on_the_results": {"notes": ["Every transition is moved up by 1.07 eV, which makes the least direct gap 6.74 eV, as in HSE06. The band gap in HSE06 is 6.65 eV, and without phonons nothing is absorbed between the two.", "The transition across r²SCAN's least direct gap, at Γ, is weak: its Kane energy 2|p|²/m is 0.42 eV, as a mean over polarisations. The first transition at that point whose mean Kane energy is 1 eV or more lies 1.42 eV higher.", "Direct absorption that is under 1 per μm, but can still matter in a thick piece, begins at the least direct gap of 6.74 eV.", "Some polarisation reaches 1 per μm at 6.82 eV, and at 7.64 eV all of them do, a spread of 0.82 eV. The first polarisation lies along b and the last at 23° from a, 90° apart.", "Up to 14 eV, the mean ε₂, smoothed by 0.1 eV, has peaks of 2.4 at 10.2 eV and 2.4 at 11.5 eV."]}, "run_times": {"this_property": ["HSE06 single point with band energies (18 atoms, 24 k-points, bands at 4 k-points): 18 s on 16 vCPUs (AMD EPYC).", "r²SCAN single point with independent-particle optics (18 atoms, 72 k-points, 36-point k-mesh for the optics, 109 bands, k·p interpolation between the k-points): 67 s on 4 vCPUs (Intel Xeon).", "r²SCAN single point with independent-particle optics (18 atoms, 72 k-points, 1 k-point for the optics, 38 empty bands): 40 s on 4 vCPUs (Intel Xeon).", "Together these used 12 vCPU-minutes."]}}